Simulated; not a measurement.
{"formula": "Sr2Zn2As3", "space_group": "C2/m", "property": "orbital make-up of the electronic states", "method": {"name": "r²SCAN, with Löwdin's projections of the states", "program": "our DFT code", "known_error": "In our tests on 61 crystals, our DFT code and VASP agreed within 0.05 eV on a centre and 1 point on a share nine times in ten, but another choice of orbitals often changes a share by 10 to 60% of itself, and typically moves a centre by 0.1 eV, or by 0.3 for an early metal's d and 0.7 for a metal's p."}, "notes": ["Our DFT code projects the states on free atoms' orbitals, made orthogonal by Löwdin's method, and our own script averages over energy, so counts and shares are approximate.", "A shell's centre is the mean energy of the middle 80% of its filled states, over all its element's atoms, and its marks are the means around their 10% and 90% points. Its count includes its share of the bonds, so a formally empty shell has one too.", "In our tests against measurement (in arXiv:1505.05245 and arXiv:2007.11150), r²SCAN put the d states of Zn and Cd 1.6 to 3.2 eV too high.", "Energies are from the valence-band top, and states are counted down to −17 eV. A shell may have gaps between its marks, so its centre is a mean and needn't be a level. Weight in a distant band can pull a mark far out, and the centre too.", "The shares of the highest filled and the lowest empty state are means over any states that are degenerate with them. Those within 0.3 eV can differ, since a flatter band nearby can outweigh that state.", "The rest of the states lies in shells that aren't named, such as most elements' outer s, or in no orbital, as between the atoms. Most metals' empty p shells aren't projected on, so their neighbours' counts and shares take in part of that weight.", "The empty d shell of Sr is projected on for the shares, and not for the counts.", "The d shell of Sr is wide enough to take in part of the neighbours' states, so its weight in the filled states can be too high."], "caution": "The crystal's structure or ground state is in some doubt; see the notes after the results.", "values": {"filled_shells": {"Zn 3d": {"electrons_per_atom": 10.0, "centre_eV": -7.58, "lower_mark_eV": -7.8, "upper_mark_eV": -7.3}, "As 4s": {"electrons_per_atom": 1.8, "centre_eV": -10.93, "lower_mark_eV": -12.1, "upper_mark_eV": -7.2}, "As 4p": {"electrons_per_atom": 4.7, "centre_eV": -2.69, "lower_mark_eV": -5.3, "upper_mark_eV": -1.1}}, "shares_within_0.3_eV_of_the_valence_band_top_percent": {"As 4p": 82, "Sr 4d": 14, "Zn 3d": 1, "the rest": 3}, "shares_within_0.3_eV_of_the_conduction_band_bottom_percent": {"As 4p": 36, "Sr 4d": 32, "As 4s": 9, "Zn 3d": 1, "the rest": 23}, "shares_of_the_highest_filled_state_percent": {"As 4p": 87, "Sr 4d": 10, "Zn 3d": 1, "the rest": 2}, "shares_of_the_lowest_empty_state_percent": {"As 4p": 29, "Sr 4d": 26, "As 4s": 14, "Zn 3d": 1, "the rest": 30}}, "structure": {"cell": {"a": 16.283, "b": 4.279, "c": 11.97, "beta": 126.32}, "sites": [["Sr", "4i", 0.1069, 0, 0.4505], ["Sr", "4i", 0.2336, 0, 0.8368], ["Zn", "4i", 0.088, 0, 0.1494], ["Zn", "4i", 0.4619, 0, 0.1868], ["As", "4i", 0.109, 0, 0.9564], ["As", "4i", 0.3498, 0, 0.7058], ["As", "4i", 0.4252, 0, 0.3751]], "relaxed_in": "r²SCAN", "starting_structure": "a measured one from the Crystallography Open Database"}, "ground_state": {"method": "r²SCAN", "program": "our DFT code", "energy_above_hull_meV_per_atom": 0, "magnetic_order": "none"}, "notes_on_the_results": {"notes": ["The remaining notes are on the crystal's structure and ground state.", "In r²SCAN, a gap as narrow as this crystal's is often half the real one, or less."]}, "run_times": {"this_property": ["Our DFT code, r²SCAN single point with density of states, 2 runs (14 atoms, 7×7×7 k-mesh, 14×14×14 k-mesh for the density of states): 1.7 to 2.3 min each on 16 vCPUs (AMD EPYC).", "Of these, the runs added for the analysis of the shells used 37 vCPU-minutes.", "Of these, the runs added for the analysis of the band edges used 27 vCPU-minutes."]}}